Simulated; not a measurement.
{"formula": "AgBiCl4", "space_group": "C2/c", "property": "spin–orbit splittings at the band edges", "method": {"name": "r²SCAN with spin–orbit coupling", "program": "dft", "known_error": "In our tests on 11 semiconductors with no atom heavier than tellurium, r²SCAN's split-off energies were typically 5% under the measured ones (in Carrier and Wei, arXiv:cond-mat/0403409), while its gaps are usually too narrow, and its spin splittings have had only one test against measurement (Sakano et al., arXiv:1205.3005)."}, "notes": ["The bands, and so the gap, were made self-consistent with spin–orbit coupling, with no atom moved.", "The crystal has an inversion, which with time reversal keeps every level twofold, so no band's spins are split.", "Coordinates of k are in the reciprocal axes of the conventional cell.", "The remaining notes are on the crystal's structure and ground state.", "r²SCAN+rVV10 puts Cu's and Ag's filled d levels too high, so such a compound's gap is typically 1 to 2 eV too narrow, and can close.", "With spin–orbit coupling a gap in r²SCAN+rVV10 is usually too narrow, so it needn't be nearer the real one than the gap without."], "values": {"r²SCAN_gap_without_the_coupling_eV": 3.33, "r²SCAN_gap_with_the_coupling_eV": 2.28, "valence_top_at": "near k = (0.23, 0.94, −0.04)", "conduction_bottom_at": "zone-boundary point k = (0, 1, 0)", "valence_spin_splitting_meV": 0, "valence_spin_splitting_coefficient_α_eV_Å": 0, "conduction_spin_splitting_meV": 0, "conduction_spin_splitting_coefficient_α_eV_Å": 0}, "structure": {"cell": {"a": 7.559, "b": 16.102, "c": 6.72, "beta": 123.91}, "sites": [["Ag", "4e", 0, 0.0591, 0.25], ["Bi", "4e", 0, 0.8196, 0.25], ["Cl", "8f", 0.2398, 0.0666, 0.734], ["Cl", "8f", 0.2428, 0.1872, 0.2385]], "relaxed_in": "r²SCAN+rVV10", "starting_structure": "a calculated one from the Alexandria database"}, "ground_state": {"method": "r²SCAN+rVV10", "program": "dft", "energy_above_hull_meV_per_atom": 32, "magnetic_order": "none"}, "notes_on_the_results": {"notes": ["Without the coupling, the conduction edge at the zone-boundary point k = (0, 1, 0) has three levels within 109 meV. With it, the second pair of levels there lies 338 meV higher than the first, and the third 1.53 eV higher. The closest fit to one threefold level has a split-off energy of 933 meV. That doesn't count as a value, since the fit misses one of the levels by 566 meV.", "Without the coupling, the valence edge isn't a threefold level that lies clear of the other bands, so it gets no split-off energy."]}, "run_times": {"this_property": ["r²SCAN single point, 2 runs (12 atoms): 19 s (36 k-points) and 40 s (120 k-points) on 4 vCPUs (Intel Xeon).", "r²SCAN single point with band energies, 2 runs (12 atoms, 36 k-points): 5 s (bands at 45 k-points) and 6 s (bands at 85 k-points) on 16 vCPUs (AMD EPYC).", "r²SCAN single point with band energies (12 atoms, 36 k-points, bands at 39 k-points): 43 s on 4 vCPUs (Intel Xeon).", "r²SCAN+SOC single point with band energies (12 atoms, 36 k-points, with a search for the band edges over many further k-points): 7 s on 16 vCPUs (AMD EPYC).", "Together these used 12 vCPU-minutes."]}}